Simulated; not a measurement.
{"formula": "Y2MgPd5Zn2", "space_group": "P4/mbm", "property": "plasma frequency and Fermi velocity", "method": {"name": "r²SCAN", "program": "The DFT code and BoltzTraP2 26.3.1", "known_error": "In our tests on 28 metals, its plasma frequencies missed the measured ones by 13% in the median and were mostly too high, most of all in the magnets Fe and FeSn, at 1.7 and 2.6 times the measured."}, "notes": ["BoltzTraP2 interpolated the bands from 420 irreducible k-points. The sums over the Fermi surface are at 300 K, without spin–orbit coupling. The plasma frequency is Drude's, unscreened. All electrons are taken to have one mean free path λ, which isn't calculated. Correlations that make electrons heavier are left out."], "structure": {"cell": {"a": 9.671, "c": 3.756}, "sites": [["Y", "4g", 0.1764, 0.6764, 0], ["Mg", "2a", 0, 0, 0], ["Pd", "2c", 0, 0.5, 0.5], ["Pd", "8j", 0.0684, 0.2069, 0.5], ["Zn", "4g", 0.3791, 0.8791, 0]], "relaxed_in": "r²SCAN", "starting_structure": "a calculated one from the Alexandria database"}, "values": {"plasma_frequency_eV": 4.11, "rms_fermi_velocity_1e5_m_per_s": 5.12, "resistivity_times_mean_free_path_1e-16_ohm_m2": 15.8, "lowest_plasma_frequency_eV": 3.29, "highest_plasma_frequency_eV": 5.39, "resistivity_times_mean_free_path_along_best_axis_1e-16_ohm_m2": 9.53, "resistivity_times_mean_free_path_along_worst_axis_1e-16_ohm_m2": 23.5}, "ground_state": {"method": "r²SCAN", "program": "dft", "energy_above_hull_meV_per_atom": 75, "magnetic_order": "none"}, "notes_on_the_results": {"notes": ["The plasma frequency is 3.29 eV in the ab plane and 5.39 along c, with a root mean square of 4.11. On their own k-mesh, these sums have 0.43 states per eV and atom at the Fermi level.", "The resistivity times λ is 23.5 × 10⁻¹⁶ Ω m² in the ab plane and 9.53 along c, with a harmonic mean of 15.8."]}, "run_times": {"this_property": ["r²SCAN single point with band energies, 7 runs (20 atoms, 126 k-points): from 25 s (bands at 75 k-points) to 67 s (bands at 420 k-points) on 16 vCPUs (Intel Xeon), summing to 5.4 min.", "BoltzTraP2, band interpolation and Boltzmann transport, 4 runs (20 atoms, 14 bands): from 7 s (36 irreducible k-points) to 11 s (420 irreducible k-points) on 4 vCPUs (AMD EPYC), summing to 35 s.", "Together these used 89 vCPU-minutes."]}}